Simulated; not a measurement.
{"formula": "Na3ScRh2O6", "space_group": "C2/m", "property": "Bader charges", "method": {"name": "r²SCAN, with Bader's analysis of the density", "program": "our DFT code", "known_error": "In our tests on over 100 crystals, our DFT code's and VASP's mean charges of an element differed by 0.01 e in the median, and by about 0.3 e at most, in perchlorates, where our DFT code's match a calculation with all the electrons."}, "notes": ["A Bader charge is not an oxidation state: in a salt it's usually smaller, and in an alloy it also counts how the atoms share the space.", "Our own script averages the atoms' charges, and gives any maximum of the density on a bond between two like atoms of a non-metal or metalloid to those atoms.", "The remaining notes are on the crystal's structure and ground state.", "In our tests on compounds of Rh, Ir, Pd, Pt or Au with oxygen or a halogen, the gap in r²SCAN was typically 30 to 50% narrower than HSE06's, which may itself be too wide."], "values": {"mean_charges_e": {"Na": 0.87, "Sc": 2.06, "Rh": 1.27, "O": -1.2}, "mean_basin_volumes_Å3": {"Na": 7.6, "Sc": 8.3, "Rh": 12.2, "O": 12.7}}, "structure": {"cell": {"a": 5.335, "b": 9.24, "c": 5.618, "beta": 108.37}, "sites": [["Na", "2a", 0, 0, 0], ["Na", "4g", 0, 0.3293, 0], ["Sc", "2d", 0, 0.5, 0.5], ["Rh", "4h", 0, 0.1666, 0.5], ["O", "4i", 0.2306, 0, 0.7093], ["O", "8j", 0.2384, 0.3305, 0.7078]], "relaxed_in": "r²SCAN", "starting_structure": "a calculated one from the Alexandria database"}, "ground_state": {"method": "r²SCAN", "program": "our DFT code", "energy_above_hull_meV_per_atom": 7, "magnetic_order": "none"}, "run_times": {"this_property": ["Our DFT code, r²SCAN single point with Bader charges (12 atoms, 288 k-points): 27 s on 4 vCPUs (Intel Xeon)."]}}